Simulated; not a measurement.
{"formula": "Na3SiTe3", "space_group": "P2_1/c", "property": "refractive index and optical absorption", "method": {"name": "r²SCAN+rVV10 by independent particles, moved to HSE06's gap, without excitons, local fields, phonons or spin–orbit coupling", "program": "dft", "known_error": "In our tests on 54 crystals with direct gaps over 1.2 eV, it missed the refractive index measured below the gap by 3% on average, while Abbe numbers were about a quarter too high, and absorption near the edge was often only half the measured."}, "notes": ["If p, d or f levels of Te form a band edge, spin–orbit coupling mixes them, which can brighten a weak or forbidden transition, though not one that parity forbids, and can shrink the spread between polarisations.", "The onsets share the error of HSE06's gap. In our tests on 150 semiconductors to which it gave 1 to 4 eV, HSE06 missed the measured gap by 0.3 eV on average, and was up to about 1 eV too narrow in ionic ones.", "Coordinates of k are in the reciprocal axes of the conventional cell.", "The remaining notes are on the crystal's structure and ground state.", "The gap in r²SCAN+rVV10 is typically 20 to 30% too narrow, by our tests."], "caution": "Some of these results are doubtful; see the notes after them.", "structure": {"cell": {"a": 8.765, "b": 12.671, "c": 8.837, "beta": 119.93}, "sites": [["Na", "4e", 0.0053, 0.1543, 0.4845], ["Na", "4e", 0.2284, 0.0601, 0.2049], ["Na", "4e", 0.4685, 0.7265, 0.7543], ["Si", "4e", 0.3527, 0.0088, 0.8863], ["Te", "4e", 0.165, 0.6242, 0.4287], ["Te", "4e", 0.2496, 0.1935, 0.8867], ["Te", "4e", 0.3472, 0.5265, 0.1042]], "relaxed_in": "r²SCAN+rVV10", "starting_structure": "a measured one from the Crystallography Open Database"}, "values": {"refractive_index_at_long_wavelengths": 2.39, "electronic_permittivity": 5.73, "refractive_index_at_589_nm": 2.61, "refractive_index_at_589_nm_by_polarisation": {"at 59° from a": 2.5, "at 29° from c": 2.66, "along b": 2.67}, "birefringence_at_long_wavelengths": 0.145, "birefringence_at_589_nm": 0.168, "abbe_number": null, "onset_of_direct_absorption_at_1_per_μm_eV": 2.83, "onset_above_band_gap_eV": 0.12, "onset_of_direct_absorption_at_10_per_μm_eV": 3.12, "direct_absorption_at_589_nm_per_μm": 0, "efficiency_of_an_ideal_solar_cell_0.5_μm_thick_by_direct_absorption_percent": 6.7}, "ground_state": {"method": "r²SCAN+rVV10", "program": "dft", "energy_above_hull_meV_per_atom": 4, "magnetic_order": "none"}, "notes_on_the_results": {"notes": ["Every transition is moved up by 0.40 eV, which makes the least direct gap 2.74 eV, as in HSE06. The band gap in HSE06 is 2.72 eV, and without phonons nothing is absorbed between the two.", "The transition across r²SCAN+rVV10's least direct gap, at a point near k = (0.21, 0, −0.37), is weak: its Kane energy 2|p|²/m is 0.41 eV, as a mean over polarisations. The first transition at that point whose mean Kane energy is 1 eV or more lies 0.57 eV higher.", "Some polarisation reaches 1 per μm at 2.75 eV, and at 2.98 eV all of them do, a spread of 0.23 eV. The first polarisation lies at 56° from a and the last at 27° from a, 83° apart.", "Up to 10 eV, the mean ε₂, smoothed by 0.1 eV, has a peak of 9.5 at 6.2 eV.", "The mean index rises by 0.2211 from 656 to 486 nm, for an Abbe number of 7.3, which doesn't count, since the crystal absorbs at or near those wavelengths.", "Sunlight (AM1.5G) offers 3.8 mA/cm² above the band gap of 2.72 eV, of which a film 500 nm thick on a mirror, with no reflection at its front, absorbs 3.0. With only the radiative loss of a perfect absorber with that gap, a film's efficiency would be 6.7%.", "Spin–orbit coupling, which is left out, narrows the least direct gap by 0.07 eV, and may move the onsets by as much.", "The remaining notes are on the crystal's structure and ground state.", "Learned potentials relaxed some other structures of this formula and put them higher, and DFT didn't calculate them, so one may still be lower."]}, "run_times": {"this_property": ["HSE06 single point with band energies (28 atoms, 10 k-points, bands at 11 k-points): 44 s on 32 vCPUs (AMD EPYC).", "r²SCAN+rVV10 single point with independent-particle optics (28 atoms, 24 k-points, 306 bands, k·p interpolation between the k-points): 81 s on 16 vCPUs (AMD EPYC).", "r²SCAN+rVV10 single point with independent-particle optics (28 atoms, 24 k-points, 1 k-point for the optics, 53 empty bands): 41 s on 16 vCPUs (AMD EPYC).", "Together these used 56 vCPU-minutes."]}}